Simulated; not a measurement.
{"formula": "KAg2BiCl6", "space_group": "R3", "property": "spin–orbit splittings at the band edges", "method": {"name": "r²SCAN with spin–orbit coupling", "program": "dft", "known_error": "In our tests on 11 semiconductors with no atom heavier than tellurium, r²SCAN's split-off energies were typically 5% under the measured ones (in Carrier and Wei, arXiv:cond-mat/0403409), while its gaps are usually too narrow, and its spin splittings have had only one test against measurement (Sakano et al., arXiv:1205.3005)."}, "notes": ["The bands, and so the gap, were made self-consistent with spin–orbit coupling, with no atom moved.", "Coordinates of k are in the reciprocal axes of the conventional cell.", "The remaining notes are on the crystal's structure and ground state.", "r²SCAN+rVV10 puts Cu's and Ag's filled d levels too high, so such a compound's gap is typically 1 to 2 eV too narrow, and can close.", "With spin–orbit coupling a gap in r²SCAN+rVV10 is usually too narrow, so it needn't be nearer the real one than the gap without."], "values": {"r²SCAN_gap_without_the_coupling_eV": 3.04, "r²SCAN_gap_with_the_coupling_eV": 2.1, "valence_top_at": "near k = (0, 0.44, 0.81)", "conduction_bottom_at": "near k = (0, 0, 0.75)", "valence_spin_splitting_meV": 8, "valence_spin_splitting_coefficient_α_eV_Å": 0.15, "conduction_spin_splitting_meV": 59}, "structure": {"cell": {"a": 7.091, "c": 18.785}, "sites": [["K", "3a", 0, 0, 0], ["Ag", "3a", 0, 0, 0.1995], ["Ag", "3a", 0, 0, 0.7204], ["Bi", "3a", 0, 0, 0.5203], ["Cl", "9b", 0.0141, 0.3409, 0.7831], ["Cl", "9b", 0.0788, 0.7273, 0.279]], "relaxed_in": "r²SCAN+rVV10", "starting_structure": "a calculated one from the Alexandria database"}, "ground_state": {"method": "r²SCAN+rVV10", "program": "dft", "energy_above_hull_meV_per_atom": 34, "magnetic_order": "none"}, "notes_on_the_results": {"notes": ["Without the coupling, neither edge is a threefold level that lies clear of the other bands, so no split-off energy is given.", "Spins at the valence edge: the band's two branches lie 8.4 meV apart. The edge lies 0.086 Å⁻¹ from the zone-boundary point k = (0, 0.5, 1), where time reversal makes them meet, and 1.2 meV higher than the band there. Near that point they part by 2αk, with a linear coefficient α of 0.15 eV Å along [2 −3 2], 0.06 roughly along [3 1 −1], and next to nothing at right angles to both. The edge was found in a direction in which α is under 0.05 eV Å. The spins mix Rashba's pattern with Dresselhaus's. Their component along any one axis makes up at most 86% of their squared length, with each direction of k weighted by its splitting squared. The points that are equivalent to it, or nearly, have other axes, and over them all the share is 45%. Rashba's pattern makes up 44% of the spins' squared length, with the same weights.", "Spins at the conduction edge: the band's two branches lie 59 meV apart, with their spins along [0 0 1]. The edge is a valley away from the k-points at which time reversal makes them meet, so it has no linear coefficient. Of such points the band comes nearest to the edge at the zone-boundary point k = (0, 0, 1.5), 36 meV higher, near which its branches part by 2αk, with α of 0.18 eV Å in every direction."]}, "run_times": {"this_property": ["r²SCAN single point, 2 runs (10 atoms): 6 s (50 k-points) and 11 s (162 k-points) on 4 vCPUs (AMD EPYC).", "r²SCAN single point with band energies, 3 runs (10 atoms, 50 k-points): from 11 s (bands at 41 k-points) to 16 s (bands at 13 k-points) on 4 vCPUs, summing to 39 s.", "r²SCAN+SOC single point with band energies (10 atoms, 50 k-points, with a search for the band edges over many further k-points): 20 s on 16 vCPUs (AMD EPYC).", "Together these used 9.1 vCPU-minutes."]}}